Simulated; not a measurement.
{"formula": "BeP2N4", "space_group": "R-3", "property": "dielectric response", "method": {"name": "r²SCAN perturbation theory, at 0 K", "program": "dft", "known_error": "In our tests against measurements, in r²SCAN, electronic permittivities of main-group and closed-shell compounds were typically 4% too high (65 crystals), and static ones under 20 were 4% off (85, mostly measured at room temperature)."}, "notes": ["The indices and the reflectance, at normal incidence, hold well below the gap and above the vibrations, and the polarisability is by Clausius and Mossotti's relation. A single permittivity is a mean over directions, and the single index and the reflectance follow from the mean electronic permittivity. The principal indices are listed lowest first, and the birefringence is their spread.", "Tensors have x along a and y in the plane of a and b, and a Born tensor is that of the atom at its site's listed position, with a row for each direction of the field. An element's sites are numbered in the structure's order.", "The listed frequencies are harmonic, at Γ and transverse, with each degenerate set given once. Stability away from Γ wasn't calculated.", "The remaining notes are on the crystal's structure and ground state.", "The gap in r²SCAN is typically 20 to 30% too narrow, by our tests."], "structure": {"cell": {"a": 12.703, "c": 8.348}, "sites": [["Be", "18f", 0.018, 0.2116, 0.2498], ["P", "18f", 0.0133, 0.2094, 0.9172], ["P", "18f", 0.0184, 0.2127, 0.5828], ["N", "18f", 0.0009, 0.6631, 0.7507], ["N", "18f", 0.0803, 0.2042, 0.7515], ["N", "18f", 0.0893, 0.2114, 0.0748], ["N", "18f", 0.0943, 0.2125, 0.4253]], "relaxed_in": "r²SCAN", "starting_structure": "a calculated one from the Materials Project"}, "values": {"static_permittivity": 8.25, "electronic_permittivity": 4.21, "ionic_permittivity": 4.04, "refractive_index": 2.05, "principal_refractive_indices": [2.045, 2.045, 2.067], "birefringence": 0.022, "reflectance_below_the_gap": 0.119, "electronic_polarisability_Å3_per_formula_unit": 8.0, "static_permittivity_tensor": [[8.29, 0, 0], [0, 8.29, 0], [0, 0, 8.18]], "electronic_permittivity_tensor": [[4.18, 0, 0], [0, 4.18, 0], [0, 0, 4.27]], "born_charges_e": [{"site": "Be", "mean": 1.92, "tensor": [[1.81, 0.08, 0.07], [0.07, 2.04, -0.02], [0.01, -0.01, 1.92]]}, {"site": "P1", "mean": 3.97, "tensor": [[4.1, -0.03, 0.45], [0.45, 3.82, -0.07], [-0.42, -0.28, 3.99]]}, {"site": "P2", "mean": 3.97, "tensor": [[3.66, 0.44, -0.63], [0.04, 4.23, 0.08], [0.38, 0.29, 4.01]]}, {"site": "N1", "mean": -2.48, "tensor": [[-3.1, -0.36, -0.03], [-0.5, -2.76, 0.02], [0.04, -0.14, -1.56]]}, {"site": "N2", "mean": -2.44, "tensor": [[-2.51, -0.05, 0.1], [0.09, -1.47, 0.09], [0.03, 0.02, -3.33]]}, {"site": "N3", "mean": -2.48, "tensor": [[-3.45, 0.1, -0.57], [-0.07, -1.48, -0.14], [-0.5, 0.09, -2.51]]}, {"site": "N4", "mean": -2.46, "tensor": [[-3.42, 0.11, 0.55], [0.22, -1.46, 0.06], [0.49, -0.12, -2.52]]}], "infrared_active_frequencies_cm-1": [252, 288, 302, 323, 329, 330, 357, 396, 414, 425, 468, 473, 500, 502, 515, 545, 597, 620, 639, 653, 682, 693, 708, 727, 777, 791, 814, 862, 862, 871, 917, 972, 985, 985, 1011, 1032, 1093, 1135, 1143, 1190], "permittivity_that_each_adds": [0.0, 0.0, 0.0, 0.0, 0.01, 0.0, 0.0, 0.01, 0.15, 0.12, 0.01, 0.37, 0.0, 0.01, 0.0, 0.02, 0.06, 0.49, 0.0, 0.14, 0.05, 0.05, 0.08, 0.15, 0.02, 0.0, 0.42, 0.09, 0.62, 0.04, 0.21, 0.01, 0.16, 0.22, 0.03, 0.31, 0.06, 0.02, 0.09, 0.0], "other_optical_frequencies_cm-1": [200, 239, 251, 264, 276, 290, 303, 344, 376, 388, 424, 436, 471, 490, 491, 500, 530, 545, 581, 593, 650, 654, 692, 712, 722, 741, 765, 800, 802, 831, 847, 855, 909, 966, 979, 995, 1019, 1055, 1072, 1118, 1130, 1171], "highest_polar_longitudinal_frequency_cm-1": 1244}, "ground_state": {"method": "r²SCAN", "program": "dft", "energy_above_hull_meV_per_atom": 0, "magnetic_order": "none"}, "notes_on_the_results": {"notes": ["Of the 4.04 that the ions add to the mean permittivity, 0.62 comes from the vibration at 862 cm⁻¹ (kinetic energy 60% N and 38% P), 0.49 from that at 620 cm⁻¹ (34% P, 34% Be and 32% N) and 0.42 from that at 814 cm⁻¹ (70% N, 17% P and 13% Be). The lowest vibration that adds 0.1 or more is at 414 cm⁻¹ (94% N), and adds 0.15. The polar vibrations' mean frequency, weighted by what each adds and taken over inverse squares, is 684 cm⁻¹.", "The lowest optical vibration's kinetic energy is 57% N and 39% P, and the highest one's 81% N and 16% P.", "The structure's symmetry forbids piezoelectricity."]}, "run_times": {"this_property": ["r²SCAN DFPT Γ-point phonons, permittivity and Born charges with their ground state (42 atoms, 3×3×3 k-mesh, further k-points of its own for the field's response): 44 s on 16 vCPUs (AMD EPYC)."]}}